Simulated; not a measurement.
{"material": "amorphous Hf₃₆Zr₂₈Y₂₀Sc₁₆ oxide", "nominal_atomic_percent": {"Hf": 12.77, "O": 64.54, "Sc": 5.67, "Y": 7.09, "Zr": 9.93}, "how_its_cells_were_made": "The learned potential PET-MAD-S 1.6 cooled 6 melts of about 101 atoms (starting temperature 3900 to 4500 K) at 86 to 290 K/ps, with its pressure corrected to DFT's, to 45% of their starting temperature, and then to 300 K in a few ps. VASP, in r²SCAN+rVV10 without spin, then relaxed each glass's atoms and volume at 0 K. Springs kept the hot anions from pairing. So fast a quench leaves more disorder than a real glass has, and the composition may really crystallise or unmix.", "cells": 6, "density": {"method": "The volume that VASP's r²SCAN+rVV10 gave after the learned potential's quench.", "known_error": "It was 4% from the measured density (root mean square) in 45 oxide glasses and dense films.", "g_per_cm3": 6.66}, "thermal_conductivity": {"method": "Calculated by the harmonic theory of Allen and Feldman, in r²SCAN+rVV10 without spin, by our plane-wave PAW DFT code. That relaxed each cell's atoms again at its volume, to 0.003 eV/Å, and found its force constants by perturbation theory, at 500 eV and Γ. They were interpolated to 4×4×4 wavevectors, with the long-ranged forces of the Born charges. A mode's diffusivity sums its couplings to the others by the heat flux, and we gave that sum's delta function a Gaussian's standard deviation of 1.1 meV, which is four spacings of the lower half of the modes. The modes have Bose–Einstein statistics, and the structure is frozen at every temperature. Anharmonicity, the long free paths of sound waves, any electrons' heat and a film's interfaces are left out.", "known_error": "It usually reads low, and it failed its check on films. For about 55 bulk oxide glasses at room temperature, it gave a median 0.8 of the measured value, and 0.65 to 1.1 for eight in ten. About a quarter of those were measured as diffusivities, which we multiplied by our own heat capacities. For 19 oxide and nitride films the median was 0.8 too, but that range was 0.5 to 1.6, and it predicted the changes between one laboratory's films no better than assuming none. In–Zn and In–Ga–Zn oxides read 0.45 to 0.75, and no oxide of Hf or Zr could be checked. Other temperatures are nearly unchecked, and the cold values can be much lower still, as Si₃N₄'s was at 100 K.", "numerical_tests": "In tests on three to fourteen oxide cells each, other k-points, a higher cutoff or HSE06 moved the value at 300 K by under 2%. Twice the atoms moved Al₂O₃'s by 2%, and SiO₂'s by −1 ± 8%. VASP's force constants, with our own sum, agreed within 3% in two cells.", "cautions": ["Some of these results are doubtful; see the notes after them."], "at_300_k_w_per_m_k": 0.895, "its_standard_error_over_the_cells": 0.02, "by_cell_at_300_k_w_per_m_k": {"1": 0.878, "2": 0.896, "3": 0.898, "4": 0.944, "5": 0.824, "6": 0.932}, "thermal_diffusivity_at_300_k_mm2_per_s": 0.358, "by_temperature_w_per_m_k": {"100 K": 0.435, "150 K": 0.613, "200 K": 0.742, "250 K": 0.832, "300 K": 0.895, "400 K": 0.972, "500 K": 1.01, "600 K": 1.04}, "notes_on_the_results": {"cautions": ["In cell 6, the Bragg reflections are near or over our limit for a glass, so there may be some crystalline order.", "In cell 1, some interpolated modes away from Γ are imaginary, and are left out."]}}, "minimum_thermal_conductivity": {"method": "Cahill and Pohl's formula, for comparison, with the speeds of sound from Voigt's averages of VASP's r²SCAN+rVV10 elastic constants. For those a learned potential proposed how the ions follow a strain.", "known_error": "For about 75 oxides and nitrides, the value at 300 K was a median 1.0 times the measured one, and 0.7 to 1.6 for eight in ten. Such cells' Young's moduli average about a fifth under the measured ones, so the speeds are probably a tenth low.", "longitudinal_and_transverse_speeds_km_per_s": [5.25, 2.75], "at_300_k_w_per_m_k": 0.97, "at_high_temperature_w_per_m_k": 1.1}, "thermodynamics": {"method": "Our harmonic sums over the same r²SCAN+rVV10 modes of our DFT code, at constant volume.", "known_error": "They weren't checked against measurements. They leave out anharmonicity, expansion, the glass transition and the configurational entropy.", "heat_capacity_j_per_g_k": {"100 K": 0.151, "150 K": 0.233, "200 K": 0.296, "250 K": 0.343, "300 K": 0.376, "400 K": 0.417, "500 K": 0.44, "600 K": 0.454}, "vibrational_entropy_at_300_k_j_per_k_and_mole_of_atoms": 19.8, "zero_point_energy_mev_per_atom": 66.2}, "vibrations": {"method": "Our sums over the same harmonic r²SCAN+rVV10 modes and Allen–Feldman diffusivities of our DFT code, with the cells pooled. A participation ratio is 1 where all atoms share a mode's energy equally.", "known_error": "They weren't checked against measurements. In four cells of various glasses, VASP's wavenumbers agreed within about 5 cm⁻¹ (root mean square). So small a cell describes the lowest band poorly, and overstates a localised mode's participation ratio.", "columns": ["per cent of the modes", "their mean diffusivity in mm²/s", "per cent of the conductivity at 300 K", "their mean participation ratio at Γ", "per cent of the infrared intensity at Γ, by the Born charges of every cell"], "by_wavenumber_per_cm": {"0 to 50": [1.5, 0.985, 5.5, 0.19, 0.1], "50 to 100": [6.7, 0.541, 12.9, 0.23, 0.9], "100 to 150": [9.4, 0.421, 14.0, 0.26, 1.7], "150 to 200": [8.9, 0.39, 11.9, 0.35, 3.8], "200 to 250": [8.5, 0.347, 9.8, 0.39, 7.3], "250 to 300": [8.4, 0.317, 8.4, 0.42, 11.7], "300 to 350": [8.2, 0.307, 7.5, 0.39, 15.3], "350 to 400": [7.8, 0.305, 6.7, 0.38, 16.5], "400 to 450": [8.0, 0.317, 6.6, 0.37, 14.9], "450 to 500": [7.6, 0.298, 5.4, 0.36, 9.9], "500 to 550": [6.8, 0.282, 4.2, 0.32, 7.0], "550 to 600": [5.2, 0.246, 2.5, 0.29, 4.8], "600 to 650": [3.8, 0.218, 1.5, 0.27, 2.3], "650 to 700": [3.6, 0.253, 1.5, 0.26, 1.3], "700 to 750": [3.2, 0.214, 1.0, 0.2, 1.3], "750 to 800": [1.9, 0.123, 0.3, 0.12, 0.9], "800 to 850": [0.4, 0.036, 0.0, 0.04, 0.2]}}, "dielectric_response": {"method": "Perturbation theory in r²SCAN+rVV10 by our DFT code, on a shifted 2×2×2 mesh, with the ions' part from the harmonic modes at Γ. One soft mode can dominate that part in a cell, so these are medians over every cell.", "known_error": "These weren't themselves checked against measurements. In 356 oxide cells both constants were a median 2% above those of a method in VASP, whose static constant erred by about 25% against measured oxides. That one was 1.6 to 1.8 times too high for five of nine films with much La or Zr, and only 0.4 to 0.6 of the four highest measured constants, those of Nb₂O₅, SrTa₂O₆, LaLuO₃ and a bismuth borate.", "electronic_dielectric_constant": 4.36, "static_dielectric_constant": 21.4, "mean_born_charges_e": {"Hf": 4.92, "O": -2.5, "Sc": 3.77, "Y": 3.89, "Zr": 5.04}}, "notes_on_the_results": {"remarks": ["1 of the 6 melts showed Bragg peaks at first, and ended amorphous only when cooled again, faster."]}, "run_times": ["r²SCAN+rVV10 relaxation, perturbation theory with a field and Allen–Feldman sums in our DFT code, 6 runs (99 to 104 atoms): 574 to 864 s each on 16 vCPUs (AMD EPYC)."]}